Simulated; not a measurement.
{"formula": "Ca12Cu5In", "space_group": "Immm", "property": "orbital make-up of the electronic states", "method": {"name": "r²SCAN, with Löwdin's projections of the states", "program": "our DFT code", "known_error": "In our tests on 61 crystals, our DFT code and VASP agreed within 0.05 eV on a centre and 1 point on a share nine times in ten, but another choice of orbitals often changes a share by 10 to 60% of itself, and typically moves a centre by 0.1 eV, or by 0.3 for an early metal's d and 0.7 for a metal's p."}, "notes": ["Our DFT code projects the states on free atoms' orbitals, made orthogonal by Löwdin's method, and our own script averages over energy, so counts and shares are approximate.", "A shell's centre is the mean energy of the middle 80% of its filled states, over all its element's atoms, and its marks are the means around their 10% and 90% points. Its count includes its share of the bonds, so a formally empty shell has one too.", "Energies are from the Fermi level, and states are counted down to −12 eV, or −17 for In 5s and In 5p. A shell may have gaps between its marks, so its centre is a mean and needn't be a level. Weight in a distant band can pull a mark far out, and the centre too.", "Densities of states are of both spins, and are converged to about 5%, except beside narrow peaks and in dips. Those at the Fermi level are averaged over about 0.1 eV, so beside a steep edge they take in its tail.", "The rest of the states lies in shells that aren't named, such as most elements' outer s, or in no orbital, as between the atoms. Most metals' empty p shells aren't projected on, so their neighbours' counts and shares take in part of that weight.", "The empty d shell of Ca is projected on for the shares, and not for the counts.", "The d shell of Ca is wide enough to take in part of the neighbours' states, so its weight at the Fermi level can be too high.", "These states are calculated without spin–orbit coupling, which would split In 5p."], "values": {"filled_shells": {"Cu 3d": {"electrons_per_atom": 9.9, "centre_eV": -2.95, "lower_mark_eV": -3.4, "upper_mark_eV": -2.5}, "In 5s": {"electrons_per_atom": 1.7, "centre_eV": -5.0, "lower_mark_eV": -5.7, "upper_mark_eV": -2.1}, "In 5p": {"electrons_per_atom": 3.8, "centre_eV": -1.04, "lower_mark_eV": -2.3, "upper_mark_eV": -0.2}}, "states_at_the_fermi_level_per_eV_per_atom": 0.7, "mean_states_per_eV_per_atom_in_ranges_from_the_fermi_level": {"−1.5 to 0 eV": 0.52, "−0.3 to 0 eV": 0.74, "0 to 0.3 eV": 0.88, "0 to 1.5 eV": 0.82}, "shares_at_the_fermi_level_percent": {"Ca 3d": 55, "In 5p": 8, "Cu 3d": 2, "the rest": 35}, "states_at_the_fermi_level_per_eV_per_atom_of_its_element": {"Ca 3d": 0.58, "Cu 3d": 0.044, "In 5s": 0.004, "In 5p": 1.04}}, "structure": {"cell": {"a": 9.808, "b": 10.03, "c": 10.717}, "sites": [["Ca", "8l", 0, 0.1908, 0.2289], ["Ca", "8m", 0.3009, 0, 0.3257], ["Ca", "8n", 0.2866, 0.1836, 0], ["Cu", "2a", 0, 0, 0], ["Cu", "4g", 0, 0.3748, 0], ["Cu", "4j", 0.5, 0, 0.1132], ["In", "2c", 0.5, 0.5, 0]], "relaxed_in": "r²SCAN", "starting_structure": "a calculated one from the Alexandria database"}, "ground_state": {"method": "r²SCAN", "program": "our DFT code", "energy_above_hull_meV_per_atom": 44, "magnetic_order": "none"}, "notes_on_the_results": {"notes": ["Within 1.5 eV of the Fermi level the density of states, per eV and atom and averaged over about 0.1 eV, is highest (0.99) at +0.65 eV. Within 1.5 eV of the Fermi level it is lowest (0.33) at −1.30 eV."]}, "run_times": {"this_property": ["Our DFT code, r²SCAN single point with density of states, 2 runs (18 atoms, 5×5×5 k-mesh, 10×10×10 k-mesh for the density of states): 1.9 to 2.5 min each on 16 vCPUs (Intel Xeon).", "Of these, the runs added for the analysis of the shells (methods run: r²SCAN) used 31 vCPU-minutes.", "Of these, the runs added for the analysis of the Fermi level (methods run: r²SCAN) used 40 vCPU-minutes.", "A calculation may also rest on runs that weren't added for it."]}}